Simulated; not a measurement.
{"formula": "BaRu(AsO4)2", "space_group": "P-3", "property": "Mössbauer parameters", "of": {"nucleus": "99Ru"}, "method": {"name": "r²SCAN", "program": "dft", "known_error": "In our tests its isomer shifts missed 11 measured ones by 0.06 mm/s on average, of a range of 1.9."}, "notes": ["The parameters are for atoms at rest. Velocities are for the γ ray of 89.4 keV. The coupling is eQVzz, for the excited level's tabulated quadrupole moment Q of +231 mb (Stone, IAEA, INDC(NDS)-0833, 2021).", "The hyperfine field rests on the calculated magnetic order, leaves out its orbital and dipolar parts, which can be as large, and isn't given as a value. In our tests on two oxides, with parallel spins, it was 0.9 and 2.9 times the measured one.", "The isomer shift is against Ru metal, from the density at the nucleus by a straight line that is fitted to the measured shifts of 11 sites. Four of those are complex ions, which we calculated in salts of our own choice. We haven't compared this nucleus's calculated couplings with measured ones.", "The gradients are those of the magnetic state, whose order, uneven filling of the orbitals or slight distortion can give a site a gradient or an asymmetry that the structure's symmetry forbids.", "The gradient at Ru depends on how its open d shell is filled, which spin–orbit coupling, left out here, can change. In our tests on four salts of Fe with nearly degenerate d orbitals, the splittings were mostly 1.6 to 3 times too large.", "The remaining notes are on the crystal's structure and ground state.", "r²SCAN can choose the wrong magnetic order, or give one to a crystal that really has none."], "caution": "The crystal's structure or ground state is in some doubt; see the notes after the results.", "structure": {"cell": {"a": 4.989, "c": 7.867}, "sites": [["Ba", "1a", 0, 0, 0], ["Ru", "1b", 0, 0, 0.5], ["As", "2d", "1/3", "2/3", 0.2837], ["O", "2d", "1/3", "2/3", 0.0723], ["O", "6g", 0.0235, 0.3233, 0.3455]], "relaxed_in": "r²SCAN", "starting_structure": "a calculated one from the Alexandria database"}, "values": {"sites": {"Ru": {"isomer_shift_mm_per_s": -0.27, "quadrupole_coupling_mm_per_s": 1.49, "Vzz_1e21_V_per_m2": 19.2, "asymmetry": 0.48, "Vzz_axis": "at 25° to its shortest bond (to O)", "contact_hyperfine_field_T": null}}}, "ground_state": {"method": "r²SCAN", "program": "dft", "energy_above_hull_meV_per_atom": 58, "magnetic_order": "ferromagnetic", "kind_of_order_is_decided_in_this_method": false}, "notes_on_the_results": {"notes": ["At Ru the calculation gives a contact hyperfine field of −38.3 T, counted as positive along the crystal's net spin moment.", "By Löwdin's projections, Ru's d orbitals hold 6.08 electrons, and dxy + dx²−y² − (dxz + dyz)/2 − dz² is +0.60, with z along the axis of Vzz. These counts move charge from anions to cations, so they compare only between sites with like neighbours, and to about 0.03 electron. A positive imbalance makes Vzz more positive, but uneven p orbitals, which aren't counted, often outweigh it.", "The remaining notes are on the crystal's structure and ground state.", "The magnetic order is undecided, since the lowest states are too close to rank with confidence.", "A distortion to a lower symmetry strains the crystal by up to 0.2% and shifts atoms by up to 0.06 Å, which is averaged out in the structure that is given.", "Without a U, the gap in r²SCAN of a compound with moments on an open d shell can be several times too narrow.", "The ground state leaves out spin–orbit coupling, which is strong on Ru, and can change or remove the moments, and with them the order and any gap."]}, "run_times": {"this_property": ["r²SCAN single point with electric field gradients (12 atoms, 256 k-points, spin-polarised): 39 s on 16 vCPUs (AMD EPYC).", "r²SCAN single point (12 atoms, 256 k-points, spin-polarised): 49 s on 16 vCPUs (AMD EPYC).", "Together these used 23 vCPU-minutes."]}}